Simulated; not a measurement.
{"formula": "Ca2MgFeO6", "space_group": "C2/m", "property": "lattice thermal conductivity", "of": {"temperature_K": 300}, "method": {"name": "harmonic phonons by finite displacements in r²SCAN+U", "program": "Our DFT code for the forces and phonopy 4.13 for the interpolation, with our own scripts for the force constants and sums", "known_error": "In our tests of r²SCAN, 11 of 136 crystals with a measured structure had an imaginary mode, and in 7 crystals whose lowest mode was at 20i to 73i cm⁻¹, VASP's lay within 9 cm⁻¹ of it."}, "notes": ["Its magnetic state has less symmetry than its space group, as has any distortion that comes with it, which can split modes, and where it makes two kinds of one named point, the softer is listed.", "The electrons are smeared by 0.15 eV, which weakens any anomaly that comes from the Fermi surface.", "r²SCAN can invent an imaginary mode in a magnetic metal: in our test it gave a stable ferromagnet (hcp Co) a large one, in two programs.", "The k-points can move a metal's low modes far: in our tests a denser mesh raised one by half in one metal, and made a large imaginary one real in another.", "Wavevectors q are in the reciprocal axes of the conventional cell.", "The remaining notes are on the crystal's structure and ground state.", "r²SCAN+U can choose the wrong magnetic order, or give one to a crystal that really has none."], "caution": "Some of these results are doubtful; see the notes after them.", "values": {"conductivity_W_per_m_K": null}, "structure": {"cell": {"a": 9.26, "b": 5.334, "c": 5.394, "beta": 125.38}, "sites": [["Ca", "4i", 0.2489, 0, 0.7428], ["Mg", "2a", 0, 0, 0], ["Fe", "2d", 0, 0.5, 0.5], ["O", "4i", 0.2629, 0, 0.1918], ["O", "8j", 0.0377, 0.26, 0.3015]], "relaxed_in": "r²SCAN+U (U = 2.5 eV on Fe)", "starting_structure": "a calculated one from the Alexandria database"}, "ground_state": {"method": "r²SCAN+U", "program": "our DFT code", "energy_above_hull_meV_per_atom": 109, "magnetic_order": "ferromagnetic"}, "notes_on_the_results": {"notes": ["No conductivity was calculated, since the Boltzmann equation needs every phonon to be real.", "The imaginary modes weren't calculated again with more k-points, although too few can make one where the bands are steep.", "There are imaginary modes at 1 of the 8 wavevectors that were calculated. The lowest calculated mode is 93i cm⁻¹ at the zone-boundary point q = (1, 0, 0). It has 64% of its kinetic energy on O and 36% on Ca. O moves furthest. So the crystal, as calculated, would distort at 0 K, unless zero-point motion prevents it. Heat can make such a structure stable, which harmonic phonons can't show.", "The remaining notes are on the crystal's structure and ground state.", "The crystal's relaxation began in space group I4/m with 10 atoms in the primitive cell, and didn't keep that symmetry.", "The ground state's Fermi level lies about 0.4 eV below a gap of about 1.0 eV, with 1 hole between them for every 10 atoms.", "The crystal comes out as a metal with its U, which suits insulators: a U favours moments, and an order of charges or orbitals that would open a gap can be missed."]}, "run_times": {"this_property": ["Our DFT code, r²SCAN+U single point, 151 runs (spin-polarised): from 71 s (40 atoms, 128 k-points) to 6.9 min (80 atoms, 64 k-points) on 16 vCPUs, summing to 7.7 h.", "phonopy, phonon spectrum and thermal properties from given force constants (10 atoms): 2 s on 4 vCPUs (Intel Xeon).", "phonopy, phonon density of states from given force constants (10 atoms): 2 s on 4 vCPUs (Intel Xeon).", "Together these used 123 vCPU-hours."]}}